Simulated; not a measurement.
{"title": "the first reaction of F₂ near the Ge–Ge back bond of (*Ge)(*GeF)₂GeF, on Ge(110), with one F on each top Ge atom", "sort": "an etchant's first reaction at a bond", "process": "chemical etching, by neutral molecules or atoms in a vacuum, with no ions, light or solvent", "equation": "the surface + F₂(g) → F (on its neighbour Ge55) + F (on the site's own Ge49), with the surface's Ge49–Ge55 parted", "notation": "A star marks an atom that is bound to the rest of the solid, a dot a dangling bond, and (g) one molecule or atom in the gas.", "surface": "Ge(110), with one F on each top Ge atom. It was made from the H-ended face, with F in place of each H.", "molecules": ["F₂, fluorine"], "method": {"slab": "The slab was cut from the bulk crystal, with 5 atomic layers and an H-capped back. The lowest layer and its H are held. For this record DFT relaxed all but the 24 held atoms of the slab's 84 (Ge₆₀H₁₂F₁₂), in a periodic cell of 12.00 by 11.31 Å at 90° (1.36 nm²) that is 25 Å high. The cell's sides and the held atoms' places were set beforehand, with our DFT code, another plane-wave PAW code.", "dft": "Plane-wave PAW DFT in VASP 6.6.1, with a cutoff of 500 eV, a 2×2 mesh of k-points shifted from Γ by 0.5 and 0.5 of a step, Gaussian smearing of 0.01 eV and a dipole correction. Each gas is one molecule in a box, at the same cutoff. The PAW datasets are VASP's F_GW_new, Ge_GW, Ge_d and H_GW, whose projectors are applied in real space on slabs. Of an element's two, the one with the d shell as valence is for its atoms in the bonds that the search named, those that leave, those bound to N, O or F before the step, and a gas's. Structures were converged on r²SCAN+rVV10's own forces, to 0.045 eV/Å unless a doubt says otherwise, by our optimiser, in which a learned potential only chooses the next point. Each energy is then a single point from a fresh start, with its total moment held at a whole number. Where a closed shell on a slab had orbitals that polarise easily, or a narrow gap, a start with opposed moments was tried too, and a triplet if that won, if the gap was narrow or, in r²SCAN+rVV10, if one atom had filled and empty levels close together. A molecule with a small gap was tried at other total moments. Other methods began from r²SCAN+rVV10's moments, and on a slab kept an open shell's total. The lowest state is given, and that search can miss a lower one. The values in HSE06-D3(BJ), rev-vdW-DF2 and RPBE are such single points on r²SCAN+rVV10's structures, and not those methods' own minima or saddles. RPBE has no dispersion term, so can put a state that dispersion binds, as it does a large adsorbed molecule, far too high. Short launches in RPBE start each run, seed its spins, and print the charges of r²SCAN+rVV10's orbitals, which they then hold still. Their energies and forces, of which VASP can warn, aren't used. HSE06's exact exchange is on VASP's coarser grid (PRECFOCK = Fast), which by an estimate puts about 1% of such cases off by 0.02 to 0.05 eV, or over 10% of a small value.", "search": "Paths were searched with the potential PET-MAD (PET-MAD-S 1.6, learned from r²SCAN without spin), with D3(BJ) added. From 3 choices of reacting atoms it relaxed 97 poses with the bonds half made, tried to climb from 16 of them to saddles, and drove the bonds from 10 other starts, and found 10 paths, repeats included. The choices were of these sorts: end on; side on. 3 of the lowest paths were then tried in DFT. The record gives one that runs downhill from the gas if there is one, and otherwise the lowest, preferring those without side reactions. Each saddle has a negative curvature in DFT, and was followed down on both sides. A lower path, or another reaction altogether, may exist. Any barrier between the gas and the path's start wasn't searched for in DFT. Beside those counts, a second search from 39 new starts, with another learned potential, offered DFT no further path. Paths that begin after some other reaction were refused.", "clusters": "A value “on a cluster” is the slab's in HSE06-D3(BJ), plus the named method's less HSE06-D3(BJ)'s on H12F4Ge6, which is cut from each structure around the reacting atoms, with H on its 12 cut bonds. A gas is its own cluster. Those runs are PySCF's, all-electron and scalar-relativistic (X2C), with density fitting and no counterpoise correction. The functionals are in x2c-TZVPPall with added diffuse functions, and the VV10 and rVV10 terms are evaluated on densities that were converged without them. Whatever the cluster leaves out, such as most of a molecule's binding by dispersion, stays the hybrid's. As a test of the cut, the change from r²SCAN+rVV10 to HSE06-D3(BJ) in the barrier differs by 0.01 eV between cluster and slab, or 11% of that value. In six steps of deposition, ωB97M-V's values on a cluster lay a mean 0.07 eV (6%) from its values on the whole slab in our DFT code, mostly binding more, and 0.19 eV (25%) for one adsorption.", "zero_point_terms": "They are harmonic, from the vibrations of 7 atoms at and around the reacting bonds, with all the others held. DFT's are from central differences of 0.03 Å, which soften the turning of an X–H, so that a free H₂'s or HF's reads up to about 200i cm⁻¹. "}, "known_errors": ["Where 17 saddles from the same search were set against experiments, mostly for small molecules on silicon and metals, r²SCAN+rVV10's energy from the gas was off by 0.38 eV on average (70% of their mean size), and too low in 16. Against seven measured activation energies of eliminations from silanes, halodisilanes and germanes in the gas, r²SCAN+rVV10 with zero-point terms was off by 0.18 eV on average (8%), and missed our mark on the changes between like reactions (0.28 eV off, or about 100% of their mean size). On those molecules ωB97M-V (7%) and CCSD(T) (5%) met our marks. The highest step of one atom's removal didn't predict the measured activation energies of eight whole etches of Si and SiO₂, and missed our mark. Three of those, all by halogens or their atoms, had a stage for which no path to a stable product was found, and the other five were off by 0.8 eV on average (about 80%). These checks, and any counts of repeated searches, are from calculations in our DFT code, another code. The quickest 26 of 28 steps that were searched afresh in both codes had the same sort of outcome, though in one a search found only a part of the path. Their r²SCAN+rVV10 barriers and other energies differed by a mean 0.018 eV (under 2%), and by at most 0.05 eV but for two reaction energies (0.13 and 0.28 eV), whose searches probably found different products. The other 2 weren't compared.", "In a random 44 steps with a whole barrier, a harder search from another seed moved that by a mean 0.04 eV (3%), and lowered no highest saddle by over 0.05 eV, but in two it found only a barrier 0.3 or 0.5 eV (5 or 48%) higher. Of eight with a partial or stray path, it lowered one by 1.05 eV (75% of those barriers' mean). Of 11 with no barrier, it gave a saddle in one. ", "Energies are electronic ones, extrapolated to no smearing, with no zero-point, thermal or entropy terms and no spin–orbit coupling. They hold for this slab and coverage, and the slab's size wasn't varied for this case.", "Only this bond was searched, so the etchant may react more easily at another. "], "doubts": ["Some of these results are doubtful; see the notes after them."], "reacting_bonds": {"mechanism_searched": "A search for the cleavage of just this bond found no path from the whole etchant and surface. So this one asked only for one F–F bond's parting beside it, and the equation tells what followed.", "how_the_search_began": "end on", "bonds_to_break": ["F85–F86"], "pairs_that_the_search_drew_together": ["Ge49–F85"]}, "outcome": "One saddle was found on the path.", "values": [{"quantity": "barrier", "definition": "The energy of the saddle less that of the path's start.", "eV": {"r²SCAN+rVV10": 0.12, "HSE06-D3(BJ)": 0.27, "rev-vdW-DF2": 0.05, "RPBE": 0.12, "ωB97M-V on a cluster": 0.37}, "agreement": "The slab's 3 methods with dispersion span 0.22 eV, or 183% of r²SCAN+rVV10's value.", "zero_point_term_to_add_eV": {"r²SCAN+rVV10": -0.02}}, {"quantity": "saddle's energy from the gas", "definition": "The energy of the saddle less that of the reactants apart. It's negative where the saddle lies below the gas's level.", "eV": {"r²SCAN+rVV10": -0.07, "HSE06-D3(BJ)": 0.22, "rev-vdW-DF2": -0.07, "RPBE": 0.24, "ωB97M-V on a cluster": 0.28}, "agreement": "The slab's 3 methods with dispersion disagree on the sign, and span 0.29 eV. RPBE, without dispersion, has the opposite sign to r²SCAN+rVV10. ωB97M-V on a cluster has the opposite sign to r²SCAN+rVV10.", "zero_point_term_to_add_eV": {"r²SCAN+rVV10": 0.0}}, {"quantity": "reverse barrier", "definition": "The energy of the saddle less that of the path's end.", "eV": {"r²SCAN+rVV10": 5.59, "HSE06-D3(BJ)": 5.42, "rev-vdW-DF2": 5.14, "RPBE": 4.6, "ωB97M-V on a cluster": 5.78}, "agreement": "The slab's 3 methods with dispersion span 0.45 eV, or 8% of r²SCAN+rVV10's value.", "zero_point_term_to_add_eV": {"r²SCAN+rVV10": -0.06}}, {"quantity": "largest rise", "definition": "Each method's own largest rise from one state to a later one, between the reactants and the products, among the states that it calculated. In r²SCAN+rVV10 it's from the path's start to the saddle.", "eV": {"r²SCAN+rVV10": 0.12, "HSE06-D3(BJ)": 0.27, "rev-vdW-DF2": 0.05, "RPBE": 0.24, "ωB97M-V on a cluster": 0.37}, "agreement": "The slab's 3 methods with dispersion span 0.22 eV, or 183% of r²SCAN+rVV10's value.", "zero_point_term_to_add_eV": {"r²SCAN+rVV10": -0.02}}, {"quantity": "adsorption energy", "definition": "The energy of the path's start less that of the reactants apart. It's negative where the gas binds, before it reacts. Only places near the reacting sites were searched.", "eV": {"r²SCAN+rVV10": -0.19, "HSE06-D3(BJ)": -0.04, "rev-vdW-DF2": -0.12, "RPBE": 0.12, "ωB97M-V on a cluster": -0.09}, "agreement": "The slab's 3 methods with dispersion agree on the sign, and span 0.15 eV, or 79% of r²SCAN+rVV10's value. RPBE, without dispersion, has the opposite sign to r²SCAN+rVV10.", "zero_point_term_to_add_eV": {"r²SCAN+rVV10": 0.02}}, {"quantity": "reaction energy", "definition": "The energy of the path's end less that of the reactants apart. It's negative where the step releases energy. The product is the minimum in which this path ends, and may not be the lowest.", "eV": {"r²SCAN+rVV10": -5.66, "HSE06-D3(BJ)": -5.2, "rev-vdW-DF2": -5.2, "RPBE": -4.36, "ωB97M-V on a cluster": -5.5}, "agreement": "The slab's 3 methods with dispersion agree on the sign, and span 0.46 eV, or 8% of r²SCAN+rVV10's value. RPBE, without dispersion, has the same sign as r²SCAN+rVV10.", "zero_point_term_to_add_eV": {"r²SCAN+rVV10": 0.06}}], "rate_constants": {"about": "log₁₀ of rates in s⁻¹ over one saddle at one site, by harmonic transition-state theory. Each takes its method's energies, and r²SCAN+rVV10's quantum vibrations of the atoms that the zero-point terms cover, with those under 50 cm⁻¹ raised to that. The spread is that of the methods with dispersion. It isn't the whole error, since tunnelling, other paths, anharmonic motion and the other atoms' entropy are left out. None is given where a barrier is too low for the theory, or from a molecule that the method binds by under 3kT. They haven't been checked against measurements, and aren't rates of growth or etching.", "tables": [{"of": "From the gas over the saddle. It's for a free site and an ideal gas at 1 Torr, and holds while adsorbed molecules mostly desorb again. None is given where they would mostly fill the site.", "rates": [{"celsius": 25, "log10_per_second": {"r²SCAN+rVV10": 4.0, "HSE06-D3(BJ)": -0.9, "rev-vdW-DF2": 3.9, "RPBE": -1.2, "ωB97M-V on a cluster": -1.9}, "spread_in_decades": 5.9}, {"celsius": 250, "log10_per_second": {"r²SCAN+rVV10": 3.8, "HSE06-D3(BJ)": 0.9, "rev-vdW-DF2": 3.7, "RPBE": 0.8, "ωB97M-V on a cluster": 0.4}, "spread_in_decades": 3.4}, {"celsius": 600, "log10_per_second": {"r²SCAN+rVV10": 3.8, "HSE06-D3(BJ)": 2.1, "rev-vdW-DF2": 3.7, "RPBE": 2.0, "ωB97M-V on a cluster": 1.7}, "spread_in_decades": 2.1}]}, {"of": "From the path's start over the saddle. The molecule can desorb instead, so this doesn't rank gases by how readily they react.", "rates": [{"celsius": 25, "log10_per_second": {"r²SCAN+rVV10": 10.5, "HSE06-D3(BJ)": null, "rev-vdW-DF2": null, "RPBE": null, "ωB97M-V on a cluster": null}}, {"celsius": 250, "log10_per_second": {"r²SCAN+rVV10": 11.2, "HSE06-D3(BJ)": null, "rev-vdW-DF2": null, "RPBE": null, "ωB97M-V on a cluster": null}}]}, {"of": "Backwards from the path's end over the saddle.", "rates": [{"celsius": 25, "log10_per_second": {"r²SCAN+rVV10": -79.9, "HSE06-D3(BJ)": -77.1, "rev-vdW-DF2": -72.2, "RPBE": -63.2, "ωB97M-V on a cluster": -83.2}, "spread_in_decades": 11.0}, {"celsius": 250, "log10_per_second": {"r²SCAN+rVV10": -39.4, "HSE06-D3(BJ)": -37.8, "rev-vdW-DF2": -35.0, "RPBE": -29.9, "ωB97M-V on a cluster": -41.3}, "spread_in_decades": 6.3}, {"celsius": 600, "log10_per_second": {"r²SCAN+rVV10": -17.9, "HSE06-D3(BJ)": -16.9, "rev-vdW-DF2": -15.2, "RPBE": -12.2, "ωB97M-V on a cluster": -19.0}, "spread_in_decades": 3.8}]}]}, "notes": ["Where two minima follow each other on the path, the saddle between them wasn't located. They can differ in conformation or in bonding.", "In the potential, 4 of the 10 paths that were found reached the product with no saddle."], "states": {"about": "All of these are r²SCAN+rVV10's, unless a key names another method. An atom's number is its place in the cell, and a bonded neighbour is any atom within about 1.3 times the sum of the covalent radii, which at a saddle can be a mere contact. Energies count from the surface before the step, with any arriving gas far away. An imaginary wavenumber is from DFT's curvature along a direction that the optimiser's model gave, so its size is roughly a lower limit. A slab's gap and edges are those of the whole thin slab at its k-points, surface states and underside included, so they aren't the material's own. Those points omit Γ, so they can overstate even the slab's gap, and serve only to compare states. Where a molecule has no bound empty level, its LUMO is a state of its box. The dipole is the whole cell's, and is positive where its positive end is on top. Bader's charges are left out where their basins were doubtful, and on a slab with covalent bonds between like atoms, where their signs can mislead. Hirshfeld's are on another scale, and are usually several times smaller. ", "in_order": [{"state": "the surface before the step", "is": "a minimum", "bonded_neighbours_Å": {"Ge49": "F73 1.74, Ge55 2.43, Ge57 2.43, Ge45 2.45"}, "hirshfeld_charges_e": {"Ge49": 0.21}, "gap_eV": {"r²SCAN+rVV10": 2.06, "HSE06-D3(BJ)": 2.43}, "band_edges_from_the_vacuum_eV": {"r²SCAN+rVV10": {"highest_filled": -7.59, "lowest_empty": -5.52}, "HSE06-D3(BJ)": {"highest_filled": -7.88, "lowest_empty": -5.45}}, "dipole_e_Å": -1.97}, {"state": "the arriving gas", "is": "a molecule of F₂", "lengths_Å": {"F85–F86": 1.4}, "bonded_neighbours_Å": {"F85": "F86 1.40", "F86": "F85 1.40"}, "hirshfeld_charges_e": {"F85": 0.0, "F86": 0.0}, "homo_lumo_gap_eV": {"r²SCAN+rVV10": 4.66, "HSE06-D3(BJ)": 7.13}}, {"state": "the path's start", "is": "a minimum", "energy_eV": -0.19, "lengths_Å": {"F85–F86": 1.41, "Ge49–F85": 3.13}, "bonded_neighbours_Å": {"Ge49": "F73 1.74, Ge57 2.43, Ge55 2.43, Ge45 2.45", "F85": "F86 1.41", "F86": "F85 1.41"}, "hirshfeld_charges_e": {"Ge49": 0.19, "F85": 0.03, "F86": 0.02}, "gap_eV": {"r²SCAN+rVV10": 1.74, "HSE06-D3(BJ)": 2.43}, "dipole_e_Å": -1.92}, {"state": "intermediate 1", "is": "a minimum", "energy_eV": -0.19, "lengths_Å": {"F85–F86": 1.4, "Ge49–F85": 3.0}}, {"state": "the saddle", "is": "a saddle", "energy_eV": -0.07, "lengths_Å": {"F85–F86": 1.45, "Ge49–F85": 2.56}, "bonded_neighbours_Å": {"Ge49": "F73 1.74, Ge57 2.44, Ge55 2.47, Ge45 2.48", "F85": "F86 1.45", "F86": "F85 1.45"}, "hirshfeld_charges_e": {"Ge49": 0.2, "F85": 0.0, "F86": 0.0}, "gap_eV": {"r²SCAN+rVV10": 1.01, "HSE06-D3(BJ)": 1.77}, "dipole_e_Å": -1.97}, {"state": "intermediate 2", "is": "a minimum", "energy_eV": -5.66, "lengths_Å": {"F85–F86": 4.14, "Ge49–F85": 2.72}, "bonded_neighbours_Å": {"Ge49": "F86 1.74, F73 1.75, Ge45 2.44, Ge57 2.46", "F85": "Ge55 1.75", "F86": "Ge49 1.74"}, "hirshfeld_charges_e": {"Ge49": 0.35, "F85": -0.19, "F86": -0.2}, "gap_eV": {"r²SCAN+rVV10": 2.0, "HSE06-D3(BJ)": 2.38}, "dipole_e_Å": -2.02, "other_bonds_since_the_reactants": "Ge49–F86 and Ge55–F85 formed, and Ge49–Ge55 parted"}, {"state": "the path's end", "is": "a minimum", "energy_eV": -5.66, "lengths_Å": {"F85–F86": 2.54, "Ge49–F85": 2.76}, "bonded_neighbours_Å": {"Ge49": "F73 1.74, F86 1.75, Ge45 2.43, Ge57 2.45", "F85": "Ge55 1.75", "F86": "Ge49 1.75"}, "hirshfeld_charges_e": {"Ge49": 0.35, "F85": -0.19, "F86": -0.19}, "gap_eV": {"r²SCAN+rVV10": 2.01, "HSE06-D3(BJ)": 2.38}, "dipole_e_Å": -2.02, "other_bonds_since_the_reactants": "Ge49–F86 and Ge55–F85 formed, and Ge49–Ge55 parted"}]}, "structures": {"about": "Positions in Å of the reacting groups and the atoms that hold them, with the vacuum along +z. The minima and saddles are r²SCAN+rVV10's. The slab is periodic in its plane, so two bonded atoms may be printed a cell apart.", "the path's start": "Ge45 6.00 0.01 13.23; Ge49 6.01 1.44 15.23; Ge55 4.00 2.81 15.22; Ge57 8.01 2.81 15.23; F73 6.03 0.30 16.54; F85 6.23 2.88 18.00; F86 5.16 2.19 18.61", "the saddle": "Ge45 5.98 0.05 13.25; Ge49 6.02 1.46 15.29; Ge55 3.97 2.83 15.26; Ge57 8.05 2.82 15.25; F73 6.07 0.18 16.47; F85 5.81 2.76 17.48; F86 6.12 3.19 18.83", "the path's end": "Ge45 6.01 -0.08 13.13; Ge49 6.31 1.01 15.27; Ge55 3.66 3.21 15.28; Ge57 7.95 2.84 15.29; F73 7.14 -0.27 16.13; F85 5.18 3.37 16.13; F86 4.76 0.87 16.08"}, "notes_on_the_results": {"doubts": ["By intermediate 2, Ge49–Ge55 parted too. The search didn't ask for that, and the energies include it."]}, "run_times": ["search for the step's paths with the learned potential PET-MAD and D3(BJ), 2 runs (86 atoms): 810 to 4,076 s each on 16 vCPUs (AMD EPYC).", "starts for a second search with the learned potential PET-MAD and D3(BJ), 2 runs (86 atoms): 172 to 272 s each on 8 vCPUs (AMD EPYC).", "searches for saddles and their ends with a learned potential, and not DFT, 2 runs (86 atoms): 140 to 183 s each on one shared H100.", "search for the lowest product with the learned potential PET-MAD and D3(BJ) (86 atoms): 188 s on 16 vCPUs (AMD EPYC).", "single points of a molecule or a capped cluster in HSE06-D3(BJ), ωB97M-V, r²SCAN+rVV10, in a triple-zeta basis, in PySCF, 5 runs (20 to 22 atoms): 179 to 298 s each on 16 vCPUs (AMD EPYC, Intel Xeon).", "single points of a molecule or a capped cluster in HSE06-D3(BJ), ωB97M-V, r²SCAN+rVV10, in a triple-zeta basis, in PySCF (2 atoms): 13 s on 8 vCPUs (AMD EPYC).", "search for open lines to the bond with the learned potential PET-MAD and D3(BJ) (86 atoms): 468 s on 16 vCPUs (Intel Xeon).", "search for an intact product with the learned potential PET-MAD and D3(BJ) (86 atoms): 200 s on 16 vCPUs (Intel Xeon)."]}